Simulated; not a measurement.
{"formula": "BaMgF4", "space_group": "Cmc2_1", "property": "electronic permittivity and Born charges", "method": {"name": "HSE06 perturbation theory, with the ions held, on the structure from r²SCAN", "program": "our DFT code", "known_error": "In our tests of HSE06 on 19 crystals without moments, the electronic permittivity was typically 2% from the measured one, and at worst 35% too low."}, "notes": ["The indices and the reflectance, at normal incidence, hold well below the gap and above the vibrations, and the polarisability is by Clausius and Mossotti's relation. A single permittivity is a mean over directions, and the single index and the reflectance follow from the mean electronic permittivity. The principal indices are listed lowest first, and the birefringence is their spread.", "Tensors have x along a and y in the plane of a and b, and a Born tensor is that of the atom at its site's listed position, with a row for each direction of the field. An element's sites are numbered in the structure's order.", "The structure's stability wasn't tested in HSE06.", "The remaining notes are on the crystal's structure and ground state.", "The gap of a halide in r²SCAN is typically 25 to 35% too narrow, by our tests."], "values": {"electronic_permittivity": 2.17, "refractive_index": 1.47, "principal_refractive_indices": [1.457, 1.477, 1.485], "birefringence": 0.028, "reflectance_below_the_gap": 0.037, "electronic_polarisability_Å3_per_formula_unit": 5.82, "electronic_permittivity_tensor": [[2.21, 0, 0], [0, 2.12, 0], [0, 0, 2.18]], "born_charges_e": [{"site": "Ba", "mean": 2.61, "tensor": [[2.82, 0, 0], [0, 2.4, 0.16], [0, 0.15, 2.62]]}, {"site": "Mg", "mean": 2.03, "tensor": [[2.01, 0, 0], [0, 1.98, -0.07], [0, 0.01, 2.09]]}, {"site": "F1", "mean": -1.13, "tensor": [[-1.3, 0, 0], [0, -0.95, -0.1], [0, -0.07, -1.15]]}, {"site": "F2", "mean": -1.2, "tensor": [[-1.2, 0, 0], [0, -1.22, -0.18], [0, -0.22, -1.18]]}, {"site": "F3", "mean": -1.19, "tensor": [[-1.29, 0, 0], [0, -1.0, 0.01], [0, 0.02, -1.28]]}, {"site": "F4", "mean": -1.12, "tensor": [[-1.04, 0, 0], [0, -1.22, -0.09], [0, -0.1, -1.09]]}]}, "measured": ["Measured: refractive index 1.4604 (at 1064 nm, along c).", "Measured: refractive index 1.4508 (single crystal, at 532 nm, least principal value, 298 K).", "Measured: refractive index 1.4436 (single crystal, at 1064.2 nm, least principal value, 298 K)."], "structure": {"cell": {"a": 4.124, "b": 14.477, "c": 5.819}, "sites": [["Ba", "4a", 0, 0.148, 0], ["Mg", "4a", 0, 0.4141, 0.0366], ["F", "4a", 0, 0.079, 0.5453], ["F", "4a", 0, 0.3039, 0.2337], ["F", "4a", 0, 0.333, 0.772], ["F", "4a", 0, 0.4753, 0.3462]], "relaxed_in": "r²SCAN", "starting_structure": "a measured one from the Crystallography Open Database"}, "ground_state": {"method": "r²SCAN", "program": "our DFT code", "energy_above_hull_meV_per_atom": 4, "magnetic_order": "none"}, "repeats": [{"of": "the electrons' response", "report": ["Electronic permittivity: no result. By our estimate, VASP's finite fields in HSE06 would take longer for this cell and gap than we allow."]}], "run_times": {"this_property": ["Our DFT code, HSE06 single point (12 atoms, 20 k-points): 11 s on 16 vCPUs (AMD EPYC).", "Our DFT code, HSE06 DFPT permittivity and Born charges with their ground state (12 atoms, 20 k-points): 2.1 min on 16 vCPUs (AMD EPYC).", "Together these used 37 vCPU-minutes."]}}